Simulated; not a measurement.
{"formula": "Sr3Ga3Ge2SbO14", "space_group": "P321", "property": "Seebeck coefficient against doping and temperature", "of": {"carriers": "holes"}, "method": {"name": "Boltzmann equation at a constant relaxation time, on r²SCAN's bands with spin–orbit coupling", "program": "The DFT code and BoltzTraP2 26.3.1"}, "notes": ["BoltzTraP2 interpolated the bands from 51 k-points that symmetry leaves distinct, and misses further points near the edges by about 3 meV.", "Each mass is that of one parabolic band with as many holes and the same conductivity or Seebeck coefficient.", "The values without an axis are for grains of all orientations side by side.", "While one sign of carrier conducts, the coefficient depends on how the relaxation time changes with energy, and not on its length. The second set of values has scattering in proportion to the density of states, which in doped crystals missed measurements by more, nearly always falling short, and sometimes had the wrong sign.", "Doping only moves the Fermi level in the static crystal's bands, which is crude at 10²¹ per cm³. Phonon drag and polarons are left out, and whether the crystal can be so doped or so heated isn't calculated.", "The remaining notes are on the crystal's structure and ground state.", "The gap in r²SCAN is typically 20 to 30% too narrow, by our tests."], "caution": "Some of these results are doubtful; see the notes after them.", "values": {"net_doping_per_cm3": [1e+18, 1e+19, 1e+20, 1e+21], "seebeck_coefficient_microvolt_per_K": {"300 K": [776, 578, 380, 182], "600 K": [820, 622, 423, 223], "900 K": [846, 648, 449, 249]}, "seebeck_coefficient_with_scattering_by_density_of_states_microvolt_per_K": {"300 K": [724, 526, 332, 155], "600 K": [796, 598, 400, 203], "900 K": [827, 629, 430, 232]}, "seebeck_coefficient_by_axis_microvolt_per_K": {"a": {"300 K": [765, 566, 368, 173], "600 K": [812, 614, 416, 216], "900 K": [842, 643, 445, 246]}, "c": {"300 K": [793, 595, 396, 195], "600 K": [829, 631, 432, 231], "900 K": [851, 652, 454, 254]}}, "conductivity_over_relaxation_time_1e18_per_ohm_m_s": {"300 K": [0.0034, 0.034, 0.34, 3.3], "600 K": [0.0026, 0.026, 0.26, 2.4], "900 K": [0.0019, 0.019, 0.19, 1.8]}, "conductivity_over_relaxation_time_by_axis_1e18_per_ohm_m_s": {"a": {"300 K": [0.0031, 0.031, 0.31, 2.9], "600 K": [0.0022, 0.022, 0.22, 2.0], "900 K": [0.0016, 0.016, 0.16, 1.5]}, "c": {"300 K": [0.0041, 0.041, 0.41, 4.2], "600 K": [0.0034, 0.034, 0.34, 3.3], "900 K": [0.0026, 0.026, 0.26, 2.5]}}, "fermi_level_below_the_valence_band_top_eV": {"300 K": [-0.17, -0.11, -0.05, 0.02], "600 K": [-0.39, -0.27, -0.15, -0.03], "900 K": [-0.64, -0.46, -0.28, -0.09]}, "conductivity_mass_in_electron_masses": {"300 K": [8.2, 8.2, 8.3, 8.5], "600 K": [11, 11, 11, 12], "900 K": [15, 15, 15, 15]}, "seebeck_mass_in_electron_masses": {"300 K": [8.9, 8.9, 8.9, 8.2], "600 K": [6.3, 6.3, 6.2, 5.8], "900 K": [5.1, 5.1, 5.1, 4.9]}, "highest_power_factor_over_relaxation_time_1e10_W_per_m_K2_s": {"300 K": 11, "600 K": 12, "900 K": 11}, "doping_at_that_power_factor_per_cm3": {"300 K": 1e+21, "600 K": 1e+21, "900 K": 1e+21}, "seebeck_coefficient_at_that_power_factor_microvolt_per_K": {"300 K": 182, "600 K": 223, "900 K": 249}, "gap_of_these_bands_eV": 3.91}, "structure": {"cell": {"a": 8.38, "c": 5.13}, "sites": [["Sr", "3e", 0.4284, 0, 0], ["Ga", "3f", 0.7548, 0, 0.5], ["Ge", "2d", "1/3", "2/3", 0.4715], ["Sb", "1a", 0, 0, 0], ["O", "2d", "1/3", "2/3", 0.8059], ["O", "6g", 0.0897, 0.2187, 0.769], ["O", "6g", 0.16, 0.6974, 0.3239]], "relaxed_in": "r²SCAN", "starting_structure": "a calculated one from the Materials Cloud three-dimensional crystals database, as copied in the data set Massive Atomic Diversity"}, "ground_state": {"method": "r²SCAN", "program": "dft", "energy_above_hull_meV_per_atom": 0, "magnetic_order": "none"}, "notes_on_the_results": {"notes": ["The holes are so heavy that they may hop rather than move in bands, which the calculation assumes.", "The bands have a gap of 3.91 eV, against a gap of 3.92 eV without spin–orbit coupling.", "Within 0.3 eV of their top, the valence bands have maxima at A (one valley), at A (one valley, in one spin–orbit branch, 0.03 eV lower), at A (one valley, in one spin–orbit branch, 0.05 eV lower), at a point near k = (0.18, 0.08, 0) (one valley, 0.09 eV lower) and further off at other points. Here k is in the reciprocal axes of the conventional cell. Valleys with a barrier of under 15 meV between them count as one. Where the coupling parts the spins, a valley that is named for a point may lie beside it.", "The highest power factor is sought among the dopings of 10¹⁷ to 10²¹ per cm³ that give the coefficient the carriers' own sign, and leave the Fermi level within 0.5 eV of the gap. At 300, 600 and 900 K it is still rising at one of those limits."], "on_the_method": {"known_error": "In our only tests with gaps over 1 eV in r²SCAN, on three oxides and TiCoSb, whose gaps reach 2.2 eV, it fell short of all 14 measured coefficients, typically by a third."}}, "run_times": {"this_property": ["r²SCAN+SOC single point with band energies, 3 runs (23 atoms, 36 k-points): from 39 s (bands at 12 k-points) to 86 s (bands at 52 k-points) on 16 vCPUs (AMD EPYC), summing to 2.9 min.", "BoltzTraP2, band interpolation and Boltzmann transport (23 atoms, 40 bands, 51 irreducible k-points): 7 s on 4 vCPUs (AMD EPYC).", "BoltzTraP2, band interpolation and search for valleys (23 atoms, 40 bands, 51 irreducible k-points): 2 s on 4 vCPUs (AMD EPYC).", "Together these used 47 vCPU-minutes."]}}